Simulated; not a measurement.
{"formula": "Sr3Pu2HfAs6", "space_group": "C2/m", "property": "Bader charges", "method": {"name": "r²SCAN+rVV10, with Bader's analysis of the density", "program": "our DFT code", "known_error": "In our tests on over 100 crystals, our DFT code's and VASP's mean charges of an element differed by 0.01 e in the median, and by about 0.3 e at most, in perchlorates, where our DFT code's match a calculation with all the electrons."}, "notes": ["A Bader charge is not an oxidation state: in a salt it's usually smaller, and in an alloy it also counts how the atoms share the space.", "Our own script averages the atoms' charges, and gives any maximum of the density on a bond between two like atoms of a non-metal or metalloid to those atoms.", "The values leave out spin–orbit coupling.", "The remaining notes are on the crystal's structure and ground state.", "A partly filled 5f shell has several states in r²SCAN, and a calculation can end in one that is up to 0.1 eV per atom above the lowest, with another gap and another ranking of the magnetic orders.", "The ground state's band edges weren't searched for again with spin–orbit coupling, so its gap with that may be too wide. The ground state's two gaps alone don't show whether spin–orbit coupling has inverted the bands.", "r²SCAN+rVV10 can choose the wrong magnetic order, or give one to a crystal that really has none."], "caution": "The crystal's structure or ground state is in some doubt; see the notes after the results.", "structure": {"cell": {"a": 7.214, "b": 12.567, "c": 7.458, "beta": 109.06}, "sites": [["Sr", "2a", 0, 0, 0], ["Sr", "4g", 0, 0.3311, 0], ["Pu", "4h", 0, 0.1659, 0.5], ["Hf", "2d", 0, 0.5, 0.5], ["As", "4i", 0.2511, 0, 0.7167], ["As", "8j", 0.2323, 0.3396, 0.7151]], "relaxed_in": "r²SCAN+rVV10", "starting_structure": "a calculated one from the Alexandria database"}, "values": {"mean_charges_e": {"Sr": 1.41, "Pu": 1.6, "Hf": 1.89, "As": -1.55}, "mean_basin_volumes_Å3": {"Sr": 19.5, "Pu": 21.1, "Hf": 15.0, "As": 34.0}}, "ground_state": {"method": "r²SCAN+rVV10", "program": "our DFT code", "energy_above_hull_meV_per_atom": 6, "magnetic_order": "antiferromagnetic"}, "notes_on_the_results": {"notes": ["The remaining notes are on the crystal's structure and ground state.", "The ground state's moments on plutonium are the spins alone, without the orbital moments that spin–orbit coupling brings. The real moments on plutonium, and their order, may be quite different, or they may vanish.", "In its magnetic order, a distortion strains the crystal by up to 0.4%, which is averaged out in the structure that is given.", "In r²SCAN+rVV10, a gap as narrow as this crystal's is often half the real one, or less."]}, "run_times": {"this_property": ["Our DFT code, r²SCAN+rVV10 single point with Bader charges (24 atoms, 144 k-points, spin-polarised): 11 min on 16 vCPUs (Intel Xeon)."]}}